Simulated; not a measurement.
{"reaction": "Si(NMe2)3(OtBu) → Si(NMe2)3 + OtBu", "what": "Loss of OtBu from (tert-butoxy)tris(dimethylamino)silane as a radical, in the gas", "ligands": {"NMe2": "dimethylamido", "OtBu": "tert-butoxo"}, "about": "Each species is calculated as one uncharged molecule in vacuum, in its lowest form found, whatever its form in a real solid, liquid or vapour. Molecules are chosen to fill series, and some have never been made.", "series": ["Loss of OtBu from M(NMe2)3(OtBu) as a radical, in the gas", "Loss of X from Si(NMe2)3X as a radical, in the gas", "Loss of OtBu from Si(OtBu)Z3 as a radical, in the gas"], "method": {"program": "The DFT code, in Gaussian basis sets, with all electrons and scalar relativity (X2C).", "structures": "Shapes, conformers and spins were searched with the learned potential OrbMol-v2. The lowest few of each spin were then relaxed in PBE0-D3(BJ), which also gave the harmonic vibrations. That used x2c-TZVPPall on C and H, and the energies' basis on other atoms.", "energies": "Single points on those structures, each with a search for lower electronic states, in x2c-TZVPPall (quadruple zeta from K on) with added diffuse functions, and with no counterpoise correction. Open shells are unrestricted, and so is a singlet where that lowers it. Each species has the spin that is lowest in ωB97M-V, which is the main method. ωB97M(2) is a double hybrid.", "CCSD(T)": "On restricted Hartree–Fock orbitals, in x2c-TZVPPall, plus MP2's change on going to x2c-QZVPPall with added diffuse functions. Hf to Hg instead have cc-pwCVTZ-PP and cc-pwCVQZ-PP, with core potentials. The valence is correlated, with any shells just under it, and the rest is frozen. It isn't extrapolated to a complete basis.", "thermal_terms": "An ideal gas at 1 bar, of rigid rotors with PBE0-D3(BJ)'s unscaled harmonic vibrations. The entropy of modes under about 100 cm⁻¹ is damped by Grimme's formula. Only one conformer counts, so entropies and free energies of floppy molecules are rough. All the methods share these terms, and the spin–orbit shift.", "charges_and_bond_orders": "Intrinsic charges and spin populations come from the DFT code's own form of intrinsic atomic orbitals, and bond orders are Wiberg–Mayer indices in similar orbitals.", "spin_orbit_coupling": "Only degenerate radicals' first-order lowering is counted, from their PBE0 orbitals, or for a free atom from the DFT code's built-in PBE atom."}, "check_against_measurements": "This reaction counts as unchecked, as the check had too few cases like it. On 36 measured main-group bond enthalpies (nearly all to H, halogens or alkyls, and none of them to Ga or In), ωB97M-V is off by a mean of 10 kJ/mol (3.1%), and passes the marks that were set beforehand.", "check_of_the_search": "Of 139 random reactions that were searched again, with 2.5 times the effort and other random starts, 0 of 263 species and 2 of 32 saddles came out over 4 kJ/mol lower. The largest fall in a barrier was 41 kJ/mol (13%). The reaction enthalpies moved by a mean of 0.1 kJ/mol (0.04%). That leaves out 1 whose repeat hadn't ended.", "products_less_reactants": {"enthalpy_at_298_K_kJ_per_mol": {"ωB97M-V": 518.1, "PBE0-D3(BJ)": 480.3, "r²SCAN-D4": 471.9, "ωB97M(2)": 513.9, "CCSD(T)": 516.6}, "agreement": "The 5 values agree on its sign. They span 46 kJ/mol, or 9% of ωB97M-V's.", "its_parts_kJ_per_mol": {"ωB97M-V electronic energy": 531.7, "spin–orbit shift": -0.8, "PBE0-D3(BJ) zero-point energy": -16.6, "heating to 298 K": 3.8}, "PBE0-D3(BJ)_entropy_at_298_K_J_per_mol_K": 220, "ωB97M-V_Gibbs_energy_at_1_bar_kJ_per_mol": {"298 K": 453, "500 K": 407, "700 K": 363}, "D3(BJ)_dispersion's_part_of_PBE0's_value_kJ_per_mol": 29.5}, "the_broken_bond_in_PBE0-D3(BJ)": {"ligand": "OtBu", "distances_Å": {"Si–O": 1.639}, "bond_order": 0.76, "relaxed_force_constant_N_per_m": 438, "ligand's_intrinsic_charge_e": -0.44, "ligand's_Bader_charge_e": -0.82, "electronic_energy_to_part_the_unrelaxed_fragments_kJ_per_mol": 505, "their_relaxation_afterwards_kJ_per_mol": {"the rest": -7, "the ligand": -5}}, "ceilings_on_the_rate": {"method": "A rough ceiling, as no path was searched: the equilibrium constant, times the rate at which the two products would rejoin if every collision of hard spheres 5 Å across did so, and at most kT/h. A barrier to rejoining, a change of spin or the need to line up makes the real rate lower, perhaps by powers of ten. It's the forward rate alone, in the high-pressure limit, so a small molecule at a reactor's pressure can be far slower, and a surface far faster. The rates aren't checked against measurements, and an error of 10 kJ/mol changes one 8-fold at 300 °C. The methods share their entropies, whose error can be tenfold too, and isn't in the spread.", "200 °C": {"log10_of_the_rate_per_s": {"ωB97M-V": -35.9, "PBE0-D3(BJ)": -31.7, "r²SCAN-D4": -30.8, "ωB97M(2)": -35.4, "CCSD(T)": -35.7}, "spread_across_methods_in_powers_of_ten": 5.1, "in_ωB97M-V": {"set_by": "the products' parting", "ΔH_kJ_per_mol": 517, "log10_of_the_prefactor_of_exp(−ΔH/RT)_per_s": 21.2}}, "300 °C": {"log10_of_the_rate_per_s": {"ωB97M-V": -25.9, "PBE0-D3(BJ)": -22.5, "r²SCAN-D4": -21.7, "ωB97M(2)": -25.6, "CCSD(T)": -25.8}, "spread_across_methods_in_powers_of_ten": 4.2, "in_ωB97M-V": {"set_by": "the products' parting", "ΔH_kJ_per_mol": 516, "log10_of_the_prefactor_of_exp(−ΔH/RT)_per_s": 21.1}}, "400 °C": {"log10_of_the_rate_per_s": {"ωB97M-V": -19.0, "PBE0-D3(BJ)": -16.0, "r²SCAN-D4": -15.4, "ωB97M(2)": -18.6, "CCSD(T)": -18.8}, "spread_across_methods_in_powers_of_ten": 3.6, "in_ωB97M-V": {"set_by": "the products' parting", "ΔH_kJ_per_mol": 515, "log10_of_the_prefactor_of_exp(−ΔH/RT)_per_s": 21.0}}}, "species": [{"species": "Si(NMe2)3(OtBu)", "name": "(tert-butoxy)tris(dimethylamino)silane", "formula": "C10H27N3OSi", "spin": "singlet", "starts_relaxed": {"by the learned potential": 40, "by DFT, until clearly higher": 1}, "in_PBE0-D3(BJ)": {"bonds_to_the_centre": [{"ligand": "NMe2", "count": 3, "distances_Å": {"Si–N": 1.719}, "bond_order": 0.82, "relaxed_force_constant_N_per_m": 418, "ligand's_intrinsic_charge_e": -0.37}, {"ligand": "OtBu", "count": 1, "distances_Å": {"Si–O": 1.639}, "bond_order": 0.76, "relaxed_force_constant_N_per_m": 438, "ligand's_intrinsic_charge_e": -0.44}], "angles_degrees": {"N–Si–N": [105, 110, 114], "N–Si–O": [102, 109, 117]}, "centre's_charge_e": {"intrinsic": 1.55, "Bader": 3.18}, "dipole_moment_D": 0.88, "highest_filled_level_eV": -5.81, "orbital_gap_eV": 5.56, "zero_point_energy_kJ_per_mol": 987.8, "entropy_at_298_K_J_per_mol_K": 613, "strongest_harmonic_infrared_bands_[cm⁻¹,km/mol]": [[1026, 396], [1232, 275], [2970, 252], [2979, 261], [3012, 314]], "atoms_Å": "Si 0.000 0.000 0.000; C 0.754 -2.649 -0.191; N 0.466 -1.519 0.655; C 0.353 -1.878 2.044; H -0.041 -3.408 -0.154; H 0.865 -2.330 -1.227; H 1.687 -3.140 0.116; H 0.160 -0.996 2.655; H 1.279 -2.344 2.406; H -0.460 -2.599 2.222; C 0.013 -0.059 -2.803; N 0.688 0.187 -1.558; C 2.112 0.339 -1.697; H 0.198 0.756 -3.515; H -1.061 -0.127 -2.641; H 0.352 -0.990 -3.284; H 2.572 0.570 -0.735; H 2.356 1.158 -2.385; H 2.594 -0.570 -2.086; C 1.757 1.091 1.871; N 0.516 1.167 1.145; C -0.053 2.492 1.154; H 2.188 0.093 1.794; H 1.608 1.315 2.936; H 2.497 1.810 1.492; H -0.295 2.809 2.177; H -0.969 2.517 0.567; H 0.639 3.237 0.735; C -2.810 0.090 1.782; C -2.789 -0.241 0.297; C -3.923 0.480 -0.414; C -2.906 -1.743 0.079; O -1.593 0.235 -0.304; H -2.698 1.164 1.935; H -3.755 -0.226 2.229; H -2.000 -0.417 2.308; H -3.825 1.559 -0.280; H -4.891 0.167 -0.020; H -3.895 0.264 -1.483; H -2.853 -1.973 -0.987; H -3.857 -2.116 0.466; H -2.098 -2.272 0.585"}}, {"species": "Si(NMe2)3", "name": "tris(dimethylamido)silicon", "formula": "C6H18N3Si", "spin": "doublet", "⟨S²⟩_in_ωB97M-V": 0.752, "starts_relaxed": {"by the learned potential": 32, "by DFT, until clearly higher": 1}, "in_PBE0-D3(BJ)": {"bonds_to_the_centre": [{"ligand": "NMe2", "count": 3, "distances_Å": {"Si–N": 1.728}, "bond_order": 0.89, "relaxed_force_constant_N_per_m": 370, "ligand's_intrinsic_charge_e": -0.33}], "angles_degrees": {"N–Si–N": [108, 110]}, "centre's_charge_e": {"intrinsic": 1.02, "Bader": 2.32}, "centre's_intrinsic_spin_population": 0.68, "dipole_moment_D": 0.96, "highest_filled_level_eV": -4.45, "orbital_gap_eV": 3.3, "zero_point_energy_kJ_per_mol": 650.1, "entropy_at_298_K_J_per_mol_K": 510, "strongest_harmonic_infrared_bands_[cm⁻¹,km/mol]": [[1016, 439], [1243, 182], [1325, 171], [2982, 630], [3016, 274]], "atoms_Å": "Si 0.000 0.000 0.000; C -2.294 -1.256 -1.024; N -1.234 -1.208 -0.052; C -1.082 -2.426 0.703; H -3.261 -1.434 -0.537; H -2.355 -0.309 -1.560; H -2.146 -2.060 -1.758; H -0.238 -2.343 1.391; H -0.901 -3.293 0.054; H -1.980 -2.638 1.297; C 0.064 0.941 -2.590; N -0.280 1.191 -1.214; C -0.769 2.521 -0.964; H -0.813 1.019 -3.247; H 0.477 -0.064 -2.700; H 0.816 1.653 -2.955; H -0.973 2.652 0.098; H -1.700 2.715 -1.516; H -0.042 3.284 -1.272; C 1.098 1.516 2.009; N -0.021 0.727 1.562; C -1.047 0.552 2.556; H 1.855 1.578 1.225; H 1.572 1.080 2.899; H 0.791 2.539 2.265; H -0.662 0.051 3.454; H -1.862 -0.047 2.151; H -1.459 1.520 2.874"}}, {"species": "OtBu", "name": "tert-butoxyl radical", "formula": "C4H9O", "smiles": "CC(C)(C)[O]", "spin": "doublet", "⟨S²⟩_in_ωB97M-V": 0.754}], "run_times": ["search over shapes, conformers and spins, with the learned potential OrbMol-v2, 3 runs (14 to 42 atoms): 17 to 585 s each on 4 vCPUs (AMD EPYC, Intel Xeon).", "PBE0-D3(BJ) relaxations and vibrations, in the DFT code, 2 runs (28 to 42 atoms): 95 to 385 s each on 16 vCPUs (AMD EPYC).", "single points in four functionals, with PBE0's charges and bond orders, in the DFT code, 2 runs (28 to 42 atoms): 55 to 304 s each on 16 vCPUs (AMD EPYC).", "PBE0-D3(BJ) relaxations and vibrations, in the DFT code (14 atoms): 50 s on 4 vCPUs (AMD EPYC).", "single points in four functionals, with PBE0's charges and bond orders, in the DFT code (14 atoms): 85 s on 4 vCPUs (AMD EPYC).", "CCSD(T) in a triple-zeta basis, and MP2 in a quadruple-zeta one, in the DFT code, 2 runs (28 to 42 atoms): 60 to 106 s each on one H200.", "CCSD(T) in a triple-zeta basis, and MP2 in a quadruple-zeta one, in the DFT code (14 atoms): 158 s on 16 vCPUs (AMD EPYC).", "PBE0-D3(BJ) single points of the two unrelaxed fragments, in the DFT code (28 atoms): 17 s on 16 vCPUs (AMD EPYC)."]}